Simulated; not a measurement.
{"formula": "V2WO8", "space_group": "Cm", "property": "point defect", "of": {"defect": "Nb on W's site"}, "method": {"name": "HSE06 supercell at one k-point, with the atoms held where r²SCAN left them after a search in PBEsol, and corrected for its size", "program": "VASP 6.6.1, with our DFT code for the band gap and the permittivities, and pydefect 0.10.1 for the correction"}, "notes": ["Charges from +3 to −1 were calculated, in a supercell of 99 atoms whose images lie 11.0 Å apart. There, at one mean-value k-point, away from Γ, VASP relaxed 14 defect structures with PBEsol, and then, with r²SCAN, the best at each charge that the defect held. A relaxation stops, often at its first step in the second functional, once it is predicted to gain under 4 meV more in the first or 8 meV in the second, and that gain is counted. One that runs out of steps may have up to 50 meV left. The size correction (after Kumagai and Oba) uses a static permittivity of 6 to 127 by axis.", "Where Nb has a partly filled d or f shell, its levels are less sure, since its structures and spins come from semilocal functionals, and a hybrid too can misplace such a shell.", "Only the nearest neighbours are listed, so longer bonds may be left out.", "In such a compound of V and W, HSE06's gap may be too wide as well as too narrow, and the levels' depths err with it.", "The remaining notes are on the crystal's structure and ground state.", "The gap in r²SCAN is typically 20 to 30% too narrow, by our tests."], "caution": "Some of these results are doubtful; see the notes after them.", "structure": {"cell": {"a": 18.967, "b": 3.665, "c": 4.107, "beta": 90.12}, "sites": [["V", "2a", 0, 0, 0], ["V", "2a", 0.3792, 0, 0.2066], ["W", "2a", 0.1899, 0, 0.0252], ["O", "2a", 0.0007, 0, 0.6158], ["O", "2a", 0.0908, 0, 0.0978], ["O", "2a", 0.1898, 0, 0.6052], ["O", "2a", 0.2884, 0, 0.1023], ["O", "2a", 0.3777, 0, 0.5907], ["O", "2a", 0.4806, 0, 0.0955], ["O", "2a", 0.6894, 0, 0.1147], ["O", "2a", 0.8981, 0, 0.112]], "relaxed_in": "r²SCAN", "starting_structure": "a calculated one from the Alexandria database"}, "values": {"host_band_gap_eV": 2.67, "stable_charges": null, "transition_levels": [{"charges": "+2/-1", "above_valence_band_eV": null, "below_conduction_band_eV": null}]}, "ground_state": {"method": "r²SCAN", "program": "our DFT code", "energy_above_hull_meV_per_atom": 25, "magnetic_order": "none"}, "notes_on_the_results": {"notes": ["VASP then ran HSE06 on four of the defect's structures and on the perfect cell, with the atoms held. Those are the states that were stable in r²SCAN or might become so, with any other spin that lay lowest in PBEsol but that neither of the two could hold, and the hybrid hasn't tested any other charge. The valence-band top is the perfect cell's highest level, moved by r²SCAN's step from its k-point to the true top, and the gap of 2.7 eV is HSE06's by our DFT code. These values leave out spin–orbit coupling, which hardly changes the ground state's gap.", "The study in r²SCAN has these doubts. The closed shell at a charge of +1 came out unstable beside a stable open one, from whose structure it wasn't started. So a lower form or spin of it may have been missed, and its energy and levels aren't settled. The hybrid ran only on its structures, so a level beside a charge of +1 isn't settled here either.", "As the Fermi level rises through the gap, the defect's charge seems to go from +2 to −1. (+2/−1) isn't settled, and came out 0.92 eV above the valence-band top and 1.75 eV below the conduction-band bottom. It takes more than one electron at once (negative U), and there the charge +1 lies 0.49 eV higher and 0 lies 0.42 eV higher.", "Counting from the valence-band top, the study from r²SCAN's energies, in the same gap, has (+2/−1) at 0.86 eV. Not all of that study's levels are settled.", "At a charge of −1, it has 5 O at 1.79 to 1.98 Å, where W had 5 O at 1.73 to 1.90 Å. At a charge of +2, with one unpaired electron and 89% of the atoms' spin on two O, it has 5 O at 1.86 to 2.10 Å, where W had 5 O at 1.73 to 1.90 Å (of which 1 O is now 2.28 Å away), and lies 0.7 Å off the site, and one O atom has moved 1.0 Å off its site, and two O have formed a bond of 1.34 Å.", "At a charge of +2, HSE06 leaves a force of 1.5 eV/Å, net of any in the perfect cell, on an atom, so that state might gain up to some tenths of an eV by relaxing."], "on_the_method": {"known_error": "Only two deep acceptors' levels were checked, which were 0.06 and 0.13 eV deeper than measured."}}, "run_times": {"this_property": ["Our DFT code, r²SCAN single point (11 atoms, 60 k-points): 7 s on 4 vCPUs (AMD EPYC).", "Our DFT code, HSE06 single point with band energies (11 atoms, 64 k-points, bands at 5 k-points): 89 s on 16 vCPUs (AMD EPYC).", "Our DFT code, r²SCAN single point with band energies (11 atoms, 189 k-points, bands at 4 k-points): 16 s on 4 vCPUs (AMD EPYC).", "Our DFT code, r²SCAN DFPT Γ-point phonons, permittivity and Born charges with their ground state (11 atoms, 100 k-points, further k-points of its own for the field's response): 35 s on 16 vCPUs (AMD EPYC).", "Our DFT code, r²SCAN DFPT Γ-point phonons with their ground state (11 atoms, 432 k-points): 59 s on 16 vCPUs (AMD EPYC).", "pydefect, finite-size charge corrections, 27 runs: 2 to 6 s each on 4 vCPUs, summing to 88 s.", "Its runs, timed or not, include those on the perfect crystal, and the semilocal search for the defect's structures."]}}